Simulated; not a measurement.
{"formula": "La2YAu3", "space_group": "Cmmm", "property": "Mössbauer parameters", "of": {"nucleus": "197Au"}, "method": {"name": "r²SCAN", "program": "dft", "known_error": "Those of linear gold(I) were 11 to 38% too small, and those of square-planar gold(III) up to 1.9 mm/s off, most of all where the measured one is near zero."}, "notes": ["Spin–orbit coupling is left out, which can move the gradients at and beside Au. In our tests it moved some heavy elements' by next to nothing, and Bi's in Bi₂Se₃ by over half.", "The line was fitted to shifts from −1.47 to +2.45 mm/s, so one outside that range may be further off."], "structure": {"cell": {"a": 5.135, "b": 15.968, "c": 3.728}, "sites": [["La", "4i", 0, 0.3309, 0], ["Y", "2a", 0, 0, 0], ["Au", "2c", 0.5, 0, 0.5], ["Au", "4j", 0, 0.1496, 0.5]], "relaxed_in": "r²SCAN", "starting_structure": "a calculated one from the Alexandria database"}, "values": {"sites": {"Au1": {"isomer_shift_mm_per_s": null, "quadrupole_splitting_mm_per_s": -0.42, "Vzz_1e21_V_per_m2": -3.92, "asymmetry": 0.06, "Vzz_axis": "along a"}, "Au2": {"isomer_shift_mm_per_s": null, "quadrupole_splitting_mm_per_s": -0.7, "Vzz_1e21_V_per_m2": -6.03, "asymmetry": 0.75, "Vzz_axis": "along b"}}}, "ground_state": {"method": "r²SCAN", "program": "dft", "energy_above_hull_meV_per_atom": 64, "magnetic_order": "none"}, "notes_on_the_results": {"notes": ["The parameters are for atoms at rest. Velocities are for the γ ray of 77.3 keV. The splitting has the sign of eQVzz, for the ground level's tabulated quadrupole moment Q of +547 mb (Stone, IAEA, INDC(NDS)-0833, 2021). A site's number counts its element's sites in the structure's order.", "At Au1 the isomer shift comes out as +5.64 mm/s.", "At Au2 the isomer shift comes out as +6.80 mm/s.", "By Löwdin's projections in the DFT code, Au1's d orbitals hold 9.61 electrons, and dxy + dx²−y² − (dxz + dyz)/2 − dz² is 0.00, with z along the axis of Vzz; Au2's d orbitals hold 9.58 electrons, and dxy + dx²−y² − (dxz + dyz)/2 − dz² is −0.01, with z along the axis of Vzz. These counts move charge from anions to cations, so they compare only between sites with like neighbours, and to about 0.03 electron. A positive imbalance makes Vzz more positive, but uneven p orbitals, which aren't counted, often outweigh it.", "The isomer shift is against a source in Pt, from the density at the nucleus by a straight line that is fitted to the measured shifts of 12 sites. It misses those by nearly a fifth of their range, so the shift isn't given as a value."]}, "run_times": {"this_property": ["r²SCAN single point with electric field gradients (6 atoms, 2,688 k-points): 3.0 min on 4 vCPUs (Intel Xeon).", "r²SCAN single point with electric field gradients on a coarser k-mesh as a check (6 atoms, 1,296 k-points): 75 s on 4 vCPUs (Intel Xeon).", "r²SCAN single point (6 atoms, 560 k-points): 27 s on 4 vCPUs (Intel Xeon).", "Together these used 19 vCPU-minutes."]}}